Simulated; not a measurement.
{"formula": "MgS", "space_group": "P6_3/m", "property": "orbital make-up of the electronic states", "method": {"name": "r²SCAN+rVV10, with Löwdin's projections of the states", "program": "our DFT code", "known_error": "In our tests on 61 crystals, our DFT code and VASP agreed within 0.05 eV on a centre and 1 point on a share nine times in ten, but another choice of orbitals often changes a share by 10 to 60% of itself, and typically moves a centre by 0.1 eV, or by 0.3 for an early metal's d and 0.7 for a metal's p."}, "notes": ["Our DFT code projects the states on free atoms' orbitals, made orthogonal by Löwdin's method, and our own script averages over energy, so counts and shares are approximate.", "A shell's centre is the mean energy of the middle 80% of its filled states, over all its element's atoms, and its marks are the means around their 10% and 90% points. Its count includes its share of the bonds, so a formally empty shell has one too.", "Energies are from the valence-band top, and states are counted down to −17 eV. A shell may have gaps between its marks, so its centre is a mean and needn't be a level. Weight in a distant band can pull a mark far out, and the centre too.", "The shares of the highest filled and the lowest empty state are means over any states that are degenerate with them. Those within 0.3 eV can differ, since a flatter band nearby can outweigh that state.", "The remaining notes are on the crystal's structure and ground state.", "The gap in r²SCAN+rVV10 is typically 20 to 30% too narrow, by our tests."], "caution": "Some of these results are doubtful; see the notes after them.", "values": {"filled_shells": {"S 3p": {"electrons_per_atom": 5.5, "centre_eV": -1.17, "lower_mark_eV": -2.7, "upper_mark_eV": -0.2}}, "shares_within_0.3_eV_of_the_valence_band_top_percent": {"S 3p": 98, "the rest": 2}, "shares_within_0.3_eV_of_the_conduction_band_bottom_percent": {"S 3p": 3, "the rest": 97}, "shares_of_the_highest_filled_state_percent": {"S 3p": 98, "the rest": 2}, "shares_of_the_lowest_empty_state_percent": {"S 3p": 1, "the rest": 99}}, "structure": {"cell": {"a": 9.57, "c": 4.105}, "sites": [["Mg", "6h", 0.0703, 0.4141, 0.25], ["S", "6h", 0.0883, 0.6832, 0.25]], "relaxed_in": "r²SCAN+rVV10", "starting_structure": "a calculated one from the Alexandria database"}, "ground_state": {"method": "r²SCAN+rVV10", "program": "our DFT code", "energy_above_hull_meV_per_atom": 151, "magnetic_order": "none"}, "notes_on_the_results": {"notes": ["The rest of the states lies in shells that aren't named, such as most elements' outer s, or in no orbital, as between the atoms. At the conduction-band bottom it is so large that the named shells are a poor description. Most metals' empty p shells aren't projected on, so their neighbours' counts and shares take in part of that weight.", "The remaining notes are on the crystal's structure and ground state.", "The crystal lies 151 meV per atom above another structure of this formula, a measured one (COD 9008672) in space group Fm-3m."]}, "run_times": {"this_property": ["Our DFT code, r²SCAN+rVV10 single point with density of states (12 atoms, 54 k-points, 686-point k-mesh for the density of states): 11 s on 16 vCPUs (AMD EPYC)."]}}